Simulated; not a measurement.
{"formula": "K2Zr(BO3)2", "space_group": "R-3m", "property": "lattice thermal conductivity", "of": {"temperature_K": 300}, "method": {"name": "the phonons' Boltzmann equation with three-phonon, four-phonon and isotope scattering, and wave-like tunnelling between branches, on forces from r²SCAN", "program": "The DFT code, phono3py 4.13 and FourPhonon 1.3, with our own scripts for the force constants", "known_error": "In our test of r²SCAN near 300 K on 44 crystals that are bonded in three dimensions, it lay typically 13% above single crystals' measured values and 50% above polycrystals', and one in ten was off by a factor of 2."}, "notes": ["The conductivity is a mean over directions, for the perfect lattice as it is at 0 K, whether or not that survives to this temperature.", "The force constants were fitted to the forces in 92 randomly displaced supercells, with Born charges found by perturbation theory with r²SCAN.", "The strongest bonds set the cubic forces' share, which says little of a loosely held atom.", "The carriers' medians are weighted by the heat that each mode carries, and that of the free path needn't be the product of the other two. These medians follow whichever modes still carry the heat, so more scattering can raise them.", "The carriers' speed along a direction is only its part that way, and the figures that name no direction are of the mean.", "Branches are counted from the lowest at each wavevector.", "The phonons' mesh has 729 wavevectors, and a listed mode's share of the heat is that of all its equivalent wavevectors together. The modes nearest Γ also stand for the longer waves that the mesh misses, so their shares, and those of the lowest frequencies, depend on the mesh. The four-phonon rates are sampled at random, so the lifetime and share of a mode that is scattered mostly that way can be far off.", "Tunnelling between branches is in the conductivity, and is left out of the shares of the heat and of the medians.", "Wavevectors q are in the reciprocal axes of the conventional cell.", "The remaining notes are on the crystal's structure and ground state.", "The gap in r²SCAN is typically 20 to 30% too narrow, by our tests."], "structure": {"cell": {"a": 5.297, "c": 17.456}, "sites": [["K", "6c", 0, 0, 0.21], ["Zr", "3a", 0, 0, 0], ["B", "6c", 0, 0, 0.404], ["O", "18h", 0.15, 0.85, 0.5955]], "relaxed_in": "r²SCAN", "starting_structure": "a measured one from the Crystallography Open Database"}, "values": {"conductivity_W_per_m_K": 4.0, "conductivity_by_axis_W_per_m_K": {"a": 4.8, "b": 4.8, "c": 2.3}, "isotopically_pure_conductivity_W_per_m_K": 4.0, "conductivity_in_100_nm_grains_W_per_m_K": 3.3, "conductivity_by_axis_within_one_100_nm_grain_W_per_m_K": {"a": 4.1, "b": 4.1, "c": 1.9}, "frequency_below_which_heat_is_carried_in_100_nm_grains_cm-1": {"50%": 88, "90%": 242}, "percent_of_heat_by_the_lowest_three_branches_in_100_nm_grains": 58, "lattice_thermal_diffusivity_mm2_per_s": 1.8, "isochoric_heat_capacity_MJ_per_m3_K": 2.2, "heat_carriers": {"median_free_path_nm": 11, "median_speed_km_per_s": 3.1, "median_lifetime_ps": 3.7, "percent_of_heat_capacity_that_carries_half_the_heat": 2.1}, "heat_carriers_along_the_best_direction": {"median_speed_km_per_s": 2.4, "median_lifetime_ps": 2.9, "percent_of_heat_capacity_that_carries_half_the_heat": 1.4}, "heat_carriers_along_the_worst_direction": {"median_speed_km_per_s": 2.2, "median_lifetime_ps": 5.4, "percent_of_heat_capacity_that_carries_half_the_heat": 0.59}, "frequency_below_which_heat_is_carried_cm-1": {"50%": 76, "90%": 216}, "percent_of_heat_by_frequency_cm-1": {"0 to 50": 24, "50 to 100": 39, "100 to 150": 16, "150 to 200": 9, "200 to 250": 5, "250 to 300": 3, "over 300": 4}, "percent_of_heat_by_branch": {"1": 23, "2": 25, "3": 16, "4": 5, "5": 5, "6": 4, "7 to 33": 22}, "modes_that_carry_the_most_heat": [{"branch": 3, "at": "q = (1/9, 0, 0)", "equivalent_wavevectors": 6, "frequency_cm-1": 67, "speed_km_per_s": 7.6, "lifetime_ps": 7.5, "percent_of_heat": 5.5}, {"branch": 2, "at": "q = (1/9, 0, 0)", "equivalent_wavevectors": 6, "frequency_cm-1": 40, "speed_km_per_s": 4.6, "lifetime_ps": 17, "percent_of_heat": 4.6}, {"branch": 2, "at": "q = (0, 1/9, 1/3)", "equivalent_wavevectors": 6, "frequency_cm-1": 42, "speed_km_per_s": 4.5, "lifetime_ps": 14, "percent_of_heat": 2.8}, {"branch": 3, "at": "q = (1/9, 0, 1/3)", "equivalent_wavevectors": 6, "frequency_cm-1": 69, "speed_km_per_s": 7.6, "lifetime_ps": 4.0, "percent_of_heat": 2.4}, {"branch": 2, "at": "q = (1/9, 0, 1/3)", "equivalent_wavevectors": 6, "frequency_cm-1": 42, "speed_km_per_s": 4.4, "lifetime_ps": 11, "percent_of_heat": 2.3}, {"branch": 3, "at": "q = (0, 1/9, 1/3)", "equivalent_wavevectors": 6, "frequency_cm-1": 68, "speed_km_per_s": 6.9, "lifetime_ps": 3.8, "percent_of_heat": 1.9}, {"branch": 2, "at": "q = (1/9, 1/9, 1/3)", "equivalent_wavevectors": 12, "frequency_cm-1": 69, "speed_km_per_s": 4.1, "lifetime_ps": 5.7, "percent_of_heat": 1.6}, {"branch": 1, "at": "q = (0, 1/9, 1/3)", "equivalent_wavevectors": 6, "frequency_cm-1": 30, "speed_km_per_s": 3.2, "lifetime_ps": 14, "percent_of_heat": 1.6}], "heat_capacity_weighted_anharmonic_linewidth_percent_of_frequency": 2.9, "cubic_forces_at_classical_thermal_displacements_percent_of_harmonic": 15, "four_phonon_percent_of_heat_carrying_phonons_scattering": 26, "tunnelling_percent_of_conductivity": 10}, "ground_state": {"method": "r²SCAN", "program": "dft", "energy_above_hull_meV_per_atom": 0, "magnetic_order": "none"}, "notes_on_the_results": {"notes": ["The conductivity would be 37% higher without four-phonon scattering, and 1% lower in the relaxation-time approximation.", "Our own correction for the longest sound waves, which phono3py's mesh samples poorly, gives 10% of the conductivity.", "The grains' walls are taken to scatter every phonon. The conductivity in grains includes 0.40 W/(m K) of tunnelling, which was calculated again with the walls' scattering added to the modes' widths. The values by axis within one grain include tunnelling.", "Tunnelling isn't calculated again for the mean values without four-phonon scattering and with one isotope of each element, but is held at 0.40 W/(m K).", "By the fitted force constants, the lowest optical mode at Γ is 79 cm⁻¹, with 77% of its kinetic energy on O and 16% on K; and the lowest mode of the waves that double the cell, at q = (0, 0, 3/2), is 54 cm⁻¹, moving the atoms mostly perpendicular to c, with 42% of its kinetic energy on Zr, 36% on O and 14% on K. A mode can be low because its atoms are heavy, so these shares needn't show which atom is held most loosely.", "A separate calculation of its harmonic spectrum, by frozen waves, found no imaginary mode at its own wavevectors."]}, "run_times": {"this_property": ["Drawing of randomly displaced supercells: 2 s on 4 vCPUs (Intel Xeon).", "r²SCAN single point, 84 runs: from 9 s (33 atoms, 2×2×2 k-mesh) to 19 s (55 atoms, 6 k-points) on 4 vCPUs (AMD EPYC), summing to 20 min.", "r²SCAN single point, 12 runs (55 atoms): from 6 s to 10 s (both of those: 2×2×2 k-mesh) on 16 vCPUs (AMD EPYC), summing to 99 s.", "r²SCAN DFPT permittivity and Born charges with their ground state (11 atoms, 108 k-points, further k-points of its own for the field's response): 9 s on 16 vCPUs (AMD EPYC).", "phono3py and FourPhonon, phonon Boltzmann transport with three-phonon scattering and randomly sampled four-phonon processes, after a fit of force constants to given forces (11 atoms, 729 three-phonon q-points): 2.2 min on 16 vCPUs (Intel Xeon).", "Together these used 2.4 vCPU-hours."]}}